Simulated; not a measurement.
{"material": "K₀.₅Na₀.₅NbO₃/KTaO₃ on SrTiO₃(001)", "family": "junctions of perovskite oxides", "design": {"substrate": "SrTiO3", "face": "001", "first": "K0.5Na0.5NbO3", "second": "KTaO3"}, "junction": "K₀.₅Na₀.₅NbO₃/KTaO₃ on SrTiO₃(001)", "structure": "perovskite", "substrate": "SrTiO₃", "face": "(001)", "method": {"program": "dft", "version": "0.2.0 for most permittivities and relaxations of superlattices", "settings": "PAW at 520 eV. Each layer is relaxed in r²SCAN as a strained bulk crystal. Its band edges are those of a dielectric-dependent hybrid, which is PBE0 with its share of exact exchange set once to the inverse of the layer's electronic permittivity in r²SCAN. r²SCAN adds the shifts from a finer k-mesh and from spin–orbit coupling. The potentials at the atoms of an r²SCAN superlattice line up the two layers, whose middles are held while the interfaces relax, and the barriers are the mean of its two interfaces'."}, "check_against_measurements": {"summary": "The barrier for holes was compared with five measured junctions (Schafranek et al., 2011; Treske et al., 2015; Baniecki et al., 2017; Kim et al., 2019; Hoffmann et al., 2026), which are too few for a verdict. Two of the five are photoemission values that their authors think 0.3 and 0.4 eV too small, and two more junctions were left out since laboratories disagree. Its mean error was 0.58 eV in a value, more than the measured values' mean size of 0.34 eV, and 0.43 eV in a change between two junctions, which beats predicting no change (0.73 eV) only through one of the five. Two barriers calculated as 1.1 eV were measured as 0.16 and 0.30 eV, and one calculated as −0.54 eV as 0.15 eV. HSE06, which hadn't been chosen beforehand, did better on the same five, with 0.37 eV in a value and 0.16 eV in a change. The barrier for electrons did worse than predicting no change, with a mean error of 1.2 eV on six junctions, whose values were derived from valence offsets and gaps, or from tunnelling fits that their authors call underestimates (Kim et al., 2017 and 2019; Cho et al., 2021). Alloys and the gaps are unchecked.", "properties": {"barrier for holes": {"bar": "missed, with too few cases, an error in a change of 0.43 eV, against a bar of 0.35 and 0.73 for predicting no change, and an error in a value of 0.58 eV, against a bar of 0.17", "least_change_taken_as_resolved": "0.75 eV"}}, "failed": {"barrier for electrons": "an error in a change of 0.83 eV, against a bar of 0.13 and 0.27 for predicting no change"}}, "warnings": "An alloy is one small ordered cell, the interfaces are undoped, and the atoms don't vibrate. Whether a layer could be grown, or would relax its strain, separate or take another structure, is untested. Each bulk layer keeps a centre of inversion, so a ferroelectric is calculated unpolarised. The superlattice's free planes can polarise. In five junctions with a titanate, barring their moves in the plane changed the r²SCAN line-up by up to 0.05 eV. Relaxed in the DFT code's r²SCAN, eleven alloys' lattice constants lay from 0.1% below to 0.8% above the interpolated ones, so an alloy's strains can be out by that much. Two B cations in equal amounts are in rock-salt order, whose gap may be far from a random alloy's. The layers share an AO plane at one interface and a BO₂ plane at the other, and the barriers are the mean of the two. Those planes leave no charge even where the cations' valences differ, so any electron gas is left out.", "definitions": "The barrier for electrons is the second layer's conduction edge less the first's, and that for holes is the first's valence edge less the second's. Of the four methods, the last is the result, and the only one that the check against measurements speaks of. The substrate only sets the lattice in the plane. Strain is positive under tension, against a lattice that in an alloy is interpolated linearly between calculated ones.", "barriers_from_the_first_layer_into_the_second_eV": {"r²SCAN": {"electrons": 0.565, "holes": 0.015}, "HSE06": {"electrons": 0.629, "holes": 0.02}, "dielectric-dependent hybrid": {"electrons": 0.689, "holes": 0.175}, "that hybrid with spin–orbit coupling": {"electrons": 0.57, "holes": 0.174}}, "calculated_alignment": "straddling (type I)", "layers": [{"material": "K₀.₅Na₀.₅NbO₃", "is_an_ordered_model_of_an_alloy": true, "strains_along_the_cell_vectors_in_the_plane_percent": [-0.86, -0.86], "principal_strains_in_the_plane_percent": [-0.86, -0.86], "strain_along_the_growth_percent": 1.18, "mean_bonds_A": {"Nb–O": 1.977}, "mean_B_O_B_angles_degrees": {"in the plane": 167.0, "across the plane": 170.6}, "electronic_permittivity_r2scan": 5.58, "share_of_exact_exchange": 0.179, "orbitals_of_the_edges_r2scan": {"valence": {"O 2p": 0.998}, "conduction": {"O 2p": 0.012, "Nb 4d": 0.988}}, "gap_eV": {"r²SCAN": 2.1, "HSE06": 2.992, "dielectric-dependent hybrid": 3.136, "that hybrid with spin–orbit coupling": 3.11}, "structure_before_relaxing_A": {"symbols": ["O", "O", "O", "O", "O", "O", "O", "O", "O", "O", "O", "O", "Nb", "Nb", "Nb", "Nb", "K", "Na", "K", "Na"], "cell": [[5.524, 0.0, 0.0], [0.0, 5.524, 0.0], [0.0, 0.0, 7.921012]], "positions": [[1.2429, 1.5191, -0.198025], [4.0049, 1.2429, 0.198025], [1.5191, 4.2811, -0.198025], [4.2811, 4.0049, 0.198025], [0.2762, 0.0, 1.980253], [2.4858, 2.762, 1.980253], [1.2429, 1.5191, 4.158531], [4.0049, 1.2429, 3.762481], [1.5191, 4.2811, 4.158531], [4.2811, 4.0049, 3.762481], [-0.2762, 0.0, 5.940759], [3.0382, 2.762, 5.940759], [0.0, 0.0, 0.0], [2.762, 2.762, 0.0], [0.0, 0.0, 3.960506], [2.762, 2.762, 3.960506], [2.762, 0.0, 1.980253], [0.0, 2.762, 1.980253], [2.762, 0.0, 5.940759], [0.0, 2.762, 5.940759]]}, "structure_after_relaxing_A": {"symbols": ["O", "O", "O", "O", "O", "O", "O", "O", "O", "O", "O", "O", "Nb", "Nb", "Nb", "Nb", "K", "Na", "K", "Na"], "cell": [[5.524, 0.0, 0.0], [0.0, 5.524, 0.0], [0.0, 0.0, 7.97265]], "positions": [[1.229805, 1.532204, 7.80668], [4.019545, 1.257554, 0.00034], [1.504455, 4.266446, 7.972309], [4.294195, 3.991796, 0.165969], [0.086531, 0.139496, 1.993162], [2.622087, 2.675899, 1.993162], [1.229805, 1.532204, 4.152294], [4.019545, 1.257554, 3.985984], [1.504455, 4.266446, 3.986665], [4.294195, 3.991796, 3.820356], [5.437469, -0.139496, 5.979487], [2.901913, 2.848101, 5.979487], [-0.0, 0.0, 0.0], [2.762, 2.762, 0.0], [-0.0, 0.0, 3.986325], [2.762, 2.762, 3.986325], [2.787848, -0.02588, 1.993162], [0.032232, 2.729643, 1.993162], [2.736152, 0.02588, 5.979487], [-0.032232, 2.794357, 5.979487]]}}, {"material": "KTaO₃", "is_an_ordered_model_of_an_alloy": false, "strains_along_the_cell_vectors_in_the_plane_percent": [-2.11, -2.11], "principal_strains_in_the_plane_percent": [-2.11, -2.11], "strain_along_the_growth_percent": 0.8, "mean_bonds_A": {"Ta–O": 1.972}, "mean_B_O_B_angles_degrees": {"in the plane": 179.8, "across the plane": 180.0}, "electronic_permittivity_r2scan": 4.86, "share_of_exact_exchange": 0.206, "orbitals_of_the_edges_r2scan": {"valence": {"O 2p": 0.999}, "conduction": {"Ta 5d": 1.0}}, "gap_eV": {"r²SCAN": 2.68, "HSE06": 3.64, "dielectric-dependent hybrid": 3.999, "that hybrid with spin–orbit coupling": 3.854}, "structure_before_relaxing_A": {"symbols": ["O", "O", "O", "O", "O", "O", "O", "O", "O", "O", "O", "O", "Ta", "Ta", "Ta", "Ta", "K", "K", "K", "K"], "cell": [[5.524, 0.0, 0.0], [0.0, 5.524, 0.0], [0.0, 0.0, 8.082705]], "positions": [[1.2429, 1.5191, -0.202078], [4.0049, 1.2429, 0.202078], [1.5191, 4.2811, -0.202078], [4.2811, 4.0049, 0.202078], [0.276186, 0.0, 2.020676], [2.485814, 2.762, 2.020676], [1.2429, 1.5191, 4.24343], [4.0049, 1.2429, 3.839274], [1.5191, 4.2811, 4.24343], [4.2811, 4.0049, 3.839274], [-0.276186, 0.0, 6.062029], [3.038186, 2.762, 6.062029], [0.0, 0.0, 0.0], [2.762, 2.762, 0.0], [0.0, 0.0, 4.041352], [2.762, 2.762, 4.041352], [2.762, 0.0, 2.020676], [0.0, 2.762, 2.020676], [2.762, 0.0, 6.062029], [0.0, 2.762, 6.062029]]}, "structure_after_relaxing_A": {"symbols": ["O", "O", "O", "O", "O", "O", "O", "O", "O", "O", "O", "O", "Ta", "Ta", "Ta", "Ta", "K", "K", "K", "K"], "cell": [[5.524, 0.0, 0.0], [0.0, 5.524, 0.0], [0.0, 0.0, 8.043456]], "positions": [[1.378832, 1.383162, 8.042561], [4.140832, 1.378838, 0.000896], [1.383168, 4.145162, 8.042561], [4.145168, 4.140838, 0.000896], [0.00083, 0.000186, 2.010864], [2.76117, 2.762186, 2.010864], [1.378832, 1.383162, 4.022624], [4.140832, 1.378838, 4.020832], [1.383168, 4.145162, 4.022624], [4.145168, 4.140838, 4.020832], [5.52317, -0.000186, 6.032592], [2.76283, 2.761814, 6.032592], [0.0, 0.0, -0.0], [2.762, 2.762, -0.0], [0.0, 0.0, 4.021728], [2.762, 2.762, 4.021728], [2.761977, -3e-06, 2.010864], [2.3e-05, 2.761997, 2.010864], [2.762023, 3e-06, 6.032592], [-2.3e-05, 2.762003, 6.032592]]}}], "superlattice": {"thicknesses_A": {"K₀.₅Na₀.₅NbO₃": 21.9, "KTaO₃": 26.1}, "atoms_held": [1, 3, 6, 8, 11, 14, 17, 20, 23, 26, 29, 31, 34, 36, 39, 42, 45, 48, 51, 53, 56, 59, 63, 66, 70, 73, 76, 79, 82, 85, 89, 92, 95, 98, 102, 105, 108, 111, 115, 118], "structure_before_relaxing_A": {"symbols": ["O", "O", "O", "O", "O", "O", "O", "O", "O", "O", "O", "O", "O", "O", "O", "O", "O", "O", "O", "O", "O", "O", "O", "O", "O", "O", "O", "O", "O", "O", "O", "O", "O", "Nb", "Nb", "Nb", "Nb", "Nb", "Nb", "Nb", "Nb", "Nb", "Nb", "Nb", "K", "K", "K", "Na", "Na", "Na", "K", "K", "Na", "Na", "Na", "O", "O", "O", "O", "O", "O", "O", "O", "O", "O", "O", "O", "O", "O", "O", "O", "O", "O", "O", "O", "O", "O", "O", "O", "O", "O", "O", "O", "O", "O", "O", "O", "O", "O", "O", "O", "O", "O", "O", "Ta", "Ta", "Ta", "Ta", "Ta", "Ta", "Ta", "Ta", "Ta", "Ta", "Ta", "Ta", "Ta", "K", "K", "K", "K", "K", "K", "K", "K", "K", "K", "K", "K", "K"], "cell": [[5.524, 0.0, 0.0], [0.0, 5.524, 0.0], [0.0, 0.0, 48.06602]], "positions": [[1.229805, 1.532204, 47.90005], [1.229805, 1.532204, 7.80668], [1.229805, 1.532204, 15.77933], [4.019545, 1.257554, 7.97299], [4.019545, 1.257554, 15.94564], [1.504455, 4.266446, 48.065679], [1.504455, 4.266446, 7.972309], [1.504455, 4.266446, 15.944959], [4.294195, 3.991796, 8.138619], [4.294195, 3.991796, 16.111269], [0.086531, 0.139496, 1.993162], [0.086531, 0.139496, 9.965812], [0.086531, 0.139496, 17.938462], [2.622087, 2.675899, 1.993162], [2.622087, 2.675899, 9.965812], [2.622087, 2.675899, 17.938462], [1.229805, 1.532204, 4.152294], [1.229805, 1.532204, 12.124944], [1.229805, 1.532204, 20.097594], [4.019545, 1.257554, 3.985984], [4.019545, 1.257554, 11.958634], [4.019545, 1.257554, 19.931284], [1.504455, 4.266446, 3.986665], [1.504455, 4.266446, 11.959315], [1.504455, 4.266446, 19.931965], [4.294195, 3.991796, 3.820356], [4.294195, 3.991796, 11.793006], [4.294195, 3.991796, 19.765656], [5.437469, 5.384504, 5.979487], [5.437469, 5.384504, 13.952137], [2.901913, 2.848101, 5.979487], [2.901913, 2.848101, 13.952137], [2.901913, 2.848101, 21.924787], [0.0, 0.0, 0.0], [0.0, 0.0, 7.97265], [0.0, 0.0, 15.9453], [2.762, 2.762, 7.97265], [2.762, 2.762, 15.9453], [0.0, 0.0, 3.986325], [0.0, 0.0, 11.958975], [0.0, 0.0, 19.931625], [2.762, 2.762, 3.986325], [2.762, 2.762, 11.958975], [2.762, 2.762, 19.931625], [2.787848, 5.49812, 1.993162], [2.787848, 5.49812, 9.965812], [2.787848, 5.49812, 17.938462], [0.032232, 2.729643, 1.993162], [0.032232, 2.729643, 9.965812], [0.032232, 2.729643, 17.938462], [2.736152, 0.02588, 5.979487], [2.736152, 0.02588, 13.952137], [5.491768, 2.794357, 5.979487], [5.491768, 2.794357, 13.952137], [5.491768, 2.794357, 21.924787], [1.378832, 1.383162, 23.934756], [1.378832, 1.383162, 31.978212], [1.378832, 1.383162, 40.021668], [4.140832, 1.378838, 23.936547], [4.140832, 1.378838, 31.980003], [4.140832, 1.378838, 40.023459], [4.140832, 1.378838, 0.000896], [1.383168, 4.145162, 23.934756], [1.383168, 4.145162, 31.978212], [1.383168, 4.145162, 40.021668], [4.145168, 4.140838, 23.936547], [4.145168, 4.140838, 31.980003], [4.145168, 4.140838, 40.023459], [4.145168, 4.140838, 0.000896], [0.00083, 0.000186, 25.946515], [0.00083, 0.000186, 33.989971], [0.00083, 0.000186, 42.033427], [2.76117, 2.762186, 25.946515], [2.76117, 2.762186, 33.989971], [2.76117, 2.762186, 42.033427], [1.378832, 1.383162, 27.958275], [1.378832, 1.383162, 36.001731], [1.378832, 1.383162, 44.045187], [4.140832, 1.378838, 27.956483], [4.140832, 1.378838, 35.999939], [4.140832, 1.378838, 44.043395], [1.383168, 4.145162, 27.958275], [1.383168, 4.145162, 36.001731], [1.383168, 4.145162, 44.045187], [4.145168, 4.140838, 27.956483], [4.145168, 4.140838, 35.999939], [4.145168, 4.140838, 44.043395], [5.52317, 5.523814, 21.924787], [5.52317, 5.523814, 29.968243], [5.52317, 5.523814, 38.011699], [5.52317, 5.523814, 46.055155], [2.76283, 2.761814, 29.968243], [2.76283, 2.761814, 38.011699], [2.76283, 2.761814, 46.055155], [0.0, 0.0, 23.935651], [0.0, 0.0, 31.979107], [0.0, 0.0, 40.022563], [2.762, 2.762, 23.935651], [2.762, 2.762, 31.979107], [2.762, 2.762, 40.022563], [2.762, 2.762, -0.0], [0.0, 0.0, 27.957379], [0.0, 0.0, 36.000835], [0.0, 0.0, 44.044291], [2.762, 2.762, 27.957379], [2.762, 2.762, 36.000835], [2.762, 2.762, 44.044291], [2.761977, 5.523997, 25.946515], [2.761977, 5.523997, 33.989971], [2.761977, 5.523997, 42.033427], [2.3e-05, 2.761997, 25.946515], [2.3e-05, 2.761997, 33.989971], [2.3e-05, 2.761997, 42.033427], [2.762023, 3e-06, 21.924787], [2.762023, 3e-06, 29.968243], [2.762023, 3e-06, 38.011699], [2.762023, 3e-06, 46.055155], [5.523977, 2.762003, 29.968243], [5.523977, 2.762003, 38.011699], [5.523977, 2.762003, 46.055155]]}, "structure_after_relaxing_A": {"symbols": ["O", "O", "O", "O", "O", "O", "O", "O", "O", "O", "O", "O", "O", "O", "O", "O", "O", "O", "O", "O", "O", "O", "O", "O", "O", "O", "O", "O", "O", "O", "O", "O", "O", "Nb", "Nb", "Nb", "Nb", "Nb", "Nb", "Nb", "Nb", "Nb", "Nb", "Nb", "K", "K", "K", "Na", "Na", "Na", "K", "K", "Na", "Na", "Na", "O", "O", "O", "O", "O", "O", "O", "O", "O", "O", "O", "O", "O", "O", "O", "O", "O", "O", "O", "O", "O", "O", "O", "O", "O", "O", "O", "O", "O", "O", "O", "O", "O", "O", "O", "O", "O", "O", "O", "Ta", "Ta", "Ta", "Ta", "Ta", "Ta", "Ta", "Ta", "Ta", "Ta", "Ta", "Ta", "Ta", "K", "K", "K", "K", "K", "K", "K", "K", "K", "K", "K", "K", "K"], "cell": [[5.524, 0.0, 0.0], [0.0, 5.524, 0.0], [0.0, 0.0, 48.06602]], "positions": [[1.429637, 1.334132, 48.022471], [1.229805, 1.532204, 7.80668], [1.256715, 1.525654, 15.805244], [4.019545, 1.257554, 7.97299], [4.05203, 1.262854, 15.948101], [1.352216, 4.103755, 48.081984], [1.504455, 4.266446, 7.972309], [1.55245, 4.292977, 15.937338], [4.294195, 3.991796, 8.138619], [4.341274, 3.962387, 16.095081], [0.048064, 0.068106, 1.993209], [0.086531, 0.139496, 9.965812], [0.069867, 0.11628, 17.945947], [2.725136, 2.717739, 1.992282], [2.622087, 2.675899, 9.965812], [2.673829, 2.708231, 17.941574], [1.245215, 1.534187, 4.100796], [1.229805, 1.532204, 12.124944], [1.175375, 1.598028, 20.030042], [4.035392, 1.237, 3.988142], [4.019545, 1.257554, 11.958634], [4.004105, 1.27254, 19.935017], [1.570409, 4.301421, 3.985405], [1.504455, 4.266446, 11.959315], [1.542708, 4.328488, 19.945017], [4.364541, 3.933747, 3.869843], [4.294195, 3.991796, 11.793006], [4.29912, 4.002064, 19.845839], [5.455264, 5.397078, 5.981176], [5.437469, 5.384504, 13.952137], [2.904054, 2.836936, 5.978083], [2.901913, 2.848101, 13.952137], [2.818881, 2.795156, 21.937234], [-0.015802, -0.004627, 0.00017], [0.0, 0.0, 7.97265], [-0.07125, -0.038098, 15.952029], [2.762, 2.762, 7.97265], [2.6852, 2.755278, 15.941146], [-0.082926, -0.035991, 3.983077], [0.0, 0.0, 11.958975], [-0.00195, -0.085576, 19.935143], [2.680656, 2.767041, 3.991584], [2.762, 2.762, 11.958975], [2.719221, 2.680806, 19.941819], [2.751117, 5.515969, 1.971937], [2.787848, 5.49812, 9.965812], [2.774575, 5.488132, 17.939481], [-0.077904, 2.696794, 1.997542], [0.032232, 2.729643, 9.965812], [-0.078908, 2.636023, 17.95644], [2.720889, 0.030632, 5.988679], [2.736152, 0.02588, 13.952137], [5.434962, 2.760602, 5.98039], [5.491768, 2.794357, 13.952137], [5.455473, 2.685941, 21.921757], [1.402396, 1.3575, 23.894976], [1.378832, 1.383162, 31.978212], [1.381573, 1.3799, 40.01924], [4.185872, 1.425367, 23.91366], [4.140832, 1.378838, 31.980003], [4.143357, 1.380348, 40.021843], [4.198991, 1.426396, 0.017824], [1.341181, 4.105286, 23.912072], [1.383168, 4.145162, 31.978212], [1.381079, 4.141652, 40.021122], [4.105633, 4.178387, 23.962825], [4.145168, 4.140838, 31.980003], [4.142889, 4.142165, 40.023551], [4.133042, 4.156635, 0.046761], [0.009721, 0.008266, 25.943865], [0.00083, 0.000186, 33.989971], [0.003683, 0.001135, 42.030445], [2.751196, 2.750769, 25.943881], [2.76117, 2.762186, 33.989971], [2.759341, 2.757503, 42.032017], [1.377955, 1.381875, 27.963495], [1.378832, 1.383162, 36.001731], [1.380106, 1.380555, 44.051693], [4.139827, 1.377751, 27.954645], [4.140832, 1.378838, 35.999939], [4.141071, 1.376472, 44.041883], [1.381997, 4.143903, 27.955288], [1.383168, 4.145162, 36.001731], [1.384007, 4.142405, 44.042957], [4.143746, 4.140068, 27.948467], [4.145168, 4.140838, 35.999939], [4.145665, 4.138102, 44.03113], [5.489485, 5.494843, 21.933957], [5.521299, 5.52189, 29.967356], [5.52317, 5.523814, 38.011699], [5.511154, 5.509213, 46.047979], [2.763819, 2.763059, 29.967305], [2.76283, 2.761814, 38.011699], [2.777639, 2.773004, 46.054201], [-0.007997, -0.013357, 23.930611], [0.0, 0.0, 31.979107], [0.000302, -0.000662, 40.021925], [2.756897, 2.754578, 23.930538], [2.762, 2.762, 31.979107], [2.761982, 2.760943, 40.020922], [2.739674, 2.752452, -0.002129], [-0.000796, -0.000874, 27.955373], [0.0, 0.0, 36.000835], [-0.000749, -0.00329, 44.04216], [2.760045, 2.759984, 27.955666], [2.762, 2.762, 36.000835], [2.762837, 2.760114, 44.040429], [2.759097, 5.521667, 25.943261], [2.761977, 5.523997, 33.989971], [2.76225, 5.522114, 42.031634], [-0.003513, 2.759327, 25.940127], [2.3e-05, 2.761997, 33.989971], [0.000306, 2.760246, 42.031845], [2.755606, -0.011923, 21.953372], [2.761498, -0.000708, 29.967138], [2.762023, 3e-06, 38.011699], [2.759736, -0.004845, 46.054861], [5.523357, 2.761522, 29.967029], [5.523977, 2.762003, 38.011699], [5.522803, 2.757301, 46.058891]]}}, "run_times": ["r²SCAN relaxation of a strained layer in the DFT code, 4 runs (20 atoms): 23 to 44 s each on 16 vCPUs (AMD EPYC, Intel Xeon).", "r²SCAN bands and permittivity of a strained layer in the DFT code, 2 runs (20 atoms): 101 to 180 s each on 16 vCPUs (Intel Xeon).", "r²SCAN, HSE06, dielectric-dependent hybrid and spin–orbit levels of a strained layer in the DFT code, 2 runs (20 atoms): 89 to 190 s each on 16 vCPUs (AMD EPYC, Intel Xeon).", "r²SCAN relaxation of the superlattice (120 atoms): 266 s on 16 vCPUs (AMD EPYC)."]}